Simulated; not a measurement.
{"formula": "Rb2Li2SiO4", "space_group": "P-1", "property": "point defect", "of": {"defect": "Li on Rb's site", "site": ["Rb", "2i", 0.2911, 0.7256, 0.0205]}, "method": {"name": "HSE06 supercell at one k-point, with the atoms held where r²SCAN left them after a search in PBEsol, and corrected for its size", "program": "VASP 6.6.1, with our DFT code for the band gap and the permittivities, and pydefect 0.10.1 for the correction", "known_error": "This sort of defect wasn't checked systematically, but donors' levels deeper than 0.1 eV were 0.3 eV from measured ones on average, and anion vacancies' 0.5 eV; it binds localised holes less deeply than our study in r²SCAN, by up to 2 eV in the widest gaps."}, "notes": ["An electron that might trap itself beside it wasn't sought.", "The remaining notes are on the crystal's structure and ground state.", "The gap in r²SCAN is typically 20 to 30% too narrow, by our tests."], "caution": "Some of these results are doubtful; see the notes after them.", "structure": {"cell": {"a": 5.458, "b": 5.634, "c": 8.672, "alpha": 83.65, "beta": 74.92, "gamma": 85.94}, "sites": [["Rb", "2i", 0.025, 0.1521, 0.2651], ["Rb", "2i", 0.2911, 0.7256, 0.0205], ["Li", "2i", 0.1971, 0.593, 0.4197], ["Li", "2i", 0.4287, 0.1857, 0.4387], ["Si", "2i", 0.3535, 0.3137, 0.72], ["O", "2i", 0.1398, 0.3581, 0.6128], ["O", "2i", 0.2298, 0.2057, 0.9023], ["O", "2i", 0.4196, 0.8663, 0.3807], ["O", "2i", 0.4994, 0.5598, 0.7191]], "relaxed_in": "r²SCAN", "starting_structure": "a calculated one from the Materials Project"}, "values": {"stable_charges": null, "transition_levels": null}, "ground_state": {"method": "r²SCAN", "program": "our DFT code", "energy_above_hull_meV_per_atom": 0, "magnetic_order": "none"}, "notes_on_the_results": {"notes": ["Charges from +2 to −2 were calculated, in a supercell of 72 atoms whose images lie 10.3 Å apart. There, at one mean-value k-point, away from Γ, VASP relaxed 18 defect structures with PBEsol, and then, with r²SCAN, the best at each charge that the defect held. A relaxation stops, often at its first step in the second functional, once it is predicted to gain under 4 meV more in the first or 8 meV in the second, and that gain is counted. One that runs out of steps may have up to 50 meV left. The size correction (after Kumagai and Oba) uses a static permittivity of 7.0 to 9.9 by axis. Of two sites it is on the one that is lowest at a charge of 0, by 0.44 eV in PBEsol. Its other charges were started only there, and on another site its levels may differ.", "VASP then ran HSE06 on three of the defect's structures and on the perfect cell, with the atoms held. Those are the states that were stable in r²SCAN or might become so, and the hybrid hasn't tested any other charge. The valence-band top is the perfect cell's highest level, moved by r²SCAN's step from its k-point to the true top, and the gap of 5.7 eV is HSE06's by our DFT code.", "Its levels in HSE06 aren't settled, since the study in r²SCAN, with self-interaction taken out, traps a hole on it, and the hybrid binds it less than that study does, and by under 0.6 eV if at all, on a structure from that study.", "Counting from the valence-band top, the study from r²SCAN's energies, in the same gap, has (+1/0) at 1.11 eV; (0/−1) at 5.64 eV. That study's energy at a charge of +1 isn't plain r²SCAN's, whose self-interaction tends to spread a carrier. The trapped hole's energy is taken from its orbital, as calculated in the same structure without that carrier.", "These further numbers aren't settled. By HSE06's own states, at +1, 0 and −1, (+1/0) lies 0.29 eV above the valence-band top, and (0/−1) lies 0.08 eV below the conduction-band bottom."]}, "run_times": {"this_property": ["Our DFT code, r²SCAN single point (18 atoms, 36 k-points): 9 s on 4 vCPUs (Intel Xeon).", "Our DFT code, HSE06 single point with band energies (18 atoms, 24 k-points, bands at 1 k-point): 49 s on 16 vCPUs (AMD EPYC).", "Our DFT code, r²SCAN single point with band energies (18 atoms, 84 k-points, bands at 4 k-points): 8 s on 16 vCPUs (Intel Xeon).", "Our DFT code, r²SCAN DFPT Γ-point phonons, permittivity and Born charges with their ground state (18 atoms, 36 k-points, further k-points of its own for the field's response): 1.7 min on 4 vCPUs (Intel Xeon 6975P-C).", "pydefect, finite-size charge corrections, 27 runs: 2 to 5 s each on 4 vCPUs, summing to 77 s.", "Its runs, timed or not, include those on the perfect crystal, and the semilocal search for the defect's structures."]}}